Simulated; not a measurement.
{"property": "XPS core-level shifts at a defect", "host": "hexagonal La₂O₃", "formula": "La2O3", "space_group": "P-3m1", "defect": "Si on a site of La next to an interstitial O", "symbol": "Si_La–O_i(-1)", "charge": -1, "series": ["Core-level shifts of Si in hexagonal La₂O₃", "Core-level shifts of the host's atoms around a guest on a site of La next to an interstitial O in hexagonal La₂O₃"], "method": "Every value is calculated by DFT, and not measured, in the plane-wave PAW program VASP 6.6.1. The cell has 120 sites, on a lattice from r²SCAN in our DFT code, with one mean-value k-point, a cutoff of 410 eV and the PAW files La, O and Si_GW. The start is the lowest state of this charge in an earlier search of many sites, shapes and spins, in r²SCAN and HSE06. Its relaxation is in the meta-GGA r²SCAN, as a closed shell. That state's bonds, charges and core levels are used to choose at most three atoms, within 5.5 Å of the defect. On that structure, r²SCAN, the screened hybrid HSE06 and the GGA PBEsol give each one's binding energy as the difference of two total energies (ΔSCF), without and with a whole core hole. Its electron leaves the cell, the valence electrons relax, and the atoms and the other core electrons are held. The hole has no spin, and there is no spin–orbit coupling. Such an energy holds a constant of the PAW file, so only its shift is given, from a reference in the same supercell. Our own code aligns each cell with the perfect one by its far atoms' core levels, and takes out the potential of a charged defect's images, as Kumagai and Oba's point charges (Phys. Rev. B 89, 195205) in the crystal's calculated static permittivity. Bader charges are from critic2, with the smooth valence density summed in the whole density's basins, so they can differ from all-electron ones. The warm-ups start from neutral atoms' density, which in a charged cell draws a harmless warning from VASP's mixer (BRMIX).", "definitions": "A positive shift is to a higher binding energy. It's that between two peaks of one sample, with one Fermi level, in the limit of few defects. A defect that moves the Fermi level also moves all the peaks together, which isn't counted. A charged defect's own potential is counted, with no screening by free carriers or by a nearby defect of the other sign. The initial-state part is from the Kohn–Sham core level in the ground state, and the screening part is the rest, which is negative where the electrons screen the hole better than at the reference. The final state is the one that an SCF with a closed shell reached, and there are no satellites, widths or intensities. Few atoms lie beside a dilute defect, so a shift doesn't show that its peak could be seen. A small v is a vacancy.", "lab_check": "This method missed its lab check, whose mark was a mean miss of 25%. On 36 shifts of a host's atom with one or two known bonds changed, r²SCAN's mean miss was 0.63 eV, or 56% of the measured shifts' mean size (59% in HSE06 and 52% in PBEsol). Of the 34 that were measured at 0.3 eV or more, it gave 33 the right sign and 1 almost no shift, but it gave the smaller shift of Si–H in silicon the wrong sign. All are lines of O, C, Si, Ge or As, so no metal's line was checked, and none was measured at a lone defect in a bulk crystal. They are of the same bond at a surface, at an interface or in a film, where its strain, screening and charge differ. Our shift was too large in 13 of the 14 where our defect was charged (mostly O–H), and too small in 15 of the 22 where it was neutral. On 6 shifts between two forms of a guest, mostly in heavily doped or implanted samples, r²SCAN's mean miss was 2.55 eV (89%), with every sign right. Most of that miss is from two shifts in SiO₂ between forms of opposite charge, which it made about 2.5 times too large.", "known_error": "In our tests in r²SCAN, a cell about twice as large moved 35 shifts at 16 charged defects by a mean 0.02 eV (1.5% of their mean size) and at most 0.08, and 12 shifts at 6 neutral ones by a mean 0.04 eV (6%) and at most 0.15, at a deep defect in silicon. A cutoff of 600 eV with harder PAW files for the light elements moved 20 shifts by a mean 0.01 eV (0.7%). Like atoms' core levels in the perfect cells differ by up to 0.04 eV, and mostly by under 0.01, so a shift of under 0.1 eV means little. Searching 61 defects again, with three times the random moves, found a lower state at 7 of their 183 stable charges (4%).", "notes": ["In our tests on a few gas molecules, the frozen core of this PAW file for Si made Si 2p shifts about 10% larger than all-electron ΔSCF's in PySCF with bonds to F or Cl, and about 20% with bonds to O."], "lines": [{"line": "Si 2p", "atom": "Si1", "which": "the defect's own Si", "neighbours_in_r²SCAN": "4 O at 1.63 to 1.68 Å", "Bader_charge_in_r²SCAN_e": 3.16, "against": "the line of Si_La(+1) in the same crystal", "shift_eV": {"r²SCAN": -0.55, "HSE06": -0.57, "PBEsol": -0.51}, "agreement_between_methods": "The three methods agree on the sign. They span 0.06 eV, or 11% of their mean size.", "parts_in_r²SCAN_eV": {"initial_state": -0.52, "screening": -0.03}, "alignment_and_images_included_in_r²SCAN_eV": -0.17, "reference_sites_in_r²SCAN": [{"neighbours": "4 O at 1.65 to 1.68 Å", "Bader_charge_e": 3.15}]}, {"line": "O 1s", "atom": "O2", "which": "part of the defect itself, on no site of O's own or sharing one", "neighbours_in_r²SCAN": "1 Si at 1.63 Å and 3 La at 2.49 to 2.62 Å", "Bader_charge_in_r²SCAN_e": -1.53, "against": "the mean line of O's sites in the perfect crystal", "shift_eV": {"r²SCAN": 0.35, "HSE06": 0.36, "PBEsol": 0.31}, "agreement_between_methods": "The three methods agree on the sign. They span 0.05 eV, or 15% of their mean size.", "parts_in_r²SCAN_eV": {"initial_state": -0.43, "screening": 0.78}, "alignment_and_images_included_in_r²SCAN_eV": -0.2, "reference_sites_in_r²SCAN": [{"share": 0.33, "neighbours": "6 La at 2.73 Å", "Bader_charge_e": -1.44, "shift_from_the_mean_eV": -0.26}, {"share": 0.67, "neighbours": "4 La at 2.37 to 2.45 Å", "Bader_charge_e": -1.36, "shift_from_the_mean_eV": 0.13}]}, {"line": "O 1s", "atom": "O6", "which": "of the O at and around the defect, the one with the largest positive initial-state shift, which is on or near a site of its own, 1.7 Å from the nearest part of the defect", "neighbours_in_r²SCAN": "1 Si at 1.68 Å and 3 La at 2.63 to 2.77 Å", "Bader_charge_in_r²SCAN_e": -1.56, "against": "the line of O on the same kind of site in the perfect crystal", "shift_eV": {"r²SCAN": 0.84, "HSE06": 0.84, "PBEsol": 0.71}, "shift_from_the_mean_line_of_all_its_sites_eV": {"r²SCAN": 0.97, "HSE06": 0.97, "PBEsol": 0.84}, "agreement_between_methods": "The three methods agree on the sign. They span 0.13 eV, or 16% of their mean size.", "parts_in_r²SCAN_eV": {"initial_state": 0.32, "screening": 0.52}, "alignment_and_images_included_in_r²SCAN_eV": -0.2, "reference_sites_in_r²SCAN": [{"share": 0.33, "neighbours": "6 La at 2.73 Å", "Bader_charge_e": -1.44, "shift_from_the_mean_eV": -0.26}, {"is_this_atom's": true, "share": 0.67, "neighbours": "4 La at 2.37 to 2.45 Å", "Bader_charge_e": -1.36, "shift_from_the_mean_eV": 0.13}]}], "structure_in_r²SCAN": {"shape": "One Si lies on a 7-fold site of La, with 4 O at 1.63 to 1.68 Å. One O lies between the sites, with 1 Si at 1.63 Å, 3 La at 2.49 to 2.62 Å and 7 O at 2.56 to 2.82 Å. One O lies between the sites, with 4 La at 2.30 to 2.57 Å and 3 O at 2.83 to 2.86 Å. A 4-fold site of O is empty, 2.27 Å from the Si, 3.90 Å from the O and 1.09 Å from the O. Of the host's other atoms, these have drawn together: O–La from 3.68 to 2.65 Å. Of the host's other atoms, these have drawn apart: La–O from 2.45 to 3.79 Å. The empty site of O is of kind 2 of 2, which has 4 La at 2.37 to 2.45 Å in the perfect crystal.", "largest_force_eV_per_Å": 0.03, "triplet_above_the_closed_shell_at_this_structure_and_k_point_eV": 4.15, "nearest_and_most_shifted_atoms": {"columns": "atom, x, y and z (Å from the defect's middle), Bader charge (e), and initial-state shift (eV; La 3d, O 1s and Si 2p) from its own site in the perfect crystal, or for one of the defect's own atoms from its reference", "rows": ["Si1 0.008 0.004 -1.003 +3.16 -0.52", "O2 -0.052 0.008 -2.630 -1.53 -0.43", "O3 0.022 -0.010 2.362 -1.35 -0.33", "O4 0.028 1.586 -0.461 -1.56 +0.28", "O5 -1.347 -0.798 -0.437 -1.56 +0.28", "O6 1.409 -0.790 -0.527 -1.56 +0.32", "La7 2.009 -1.108 2.014 +2.08 -0.05", "La8 -0.033 2.266 2.013 +2.08 -0.16", "La9 -1.960 -1.141 2.029 +2.08 -0.09", "La10 1.840 -1.084 -3.830 +2.11 -0.04", "O11 0.195 -0.201 -5.174 -1.35 -0.31", "La12 0.015 -0.074 4.930 +2.08 -0.11", "La13 0.021 2.115 -4.141 +2.12 +0.24", "La14 -1.860 -1.093 -4.181 +2.12 +0.21", "O15 -2.419 1.378 -2.704 -1.38 -0.48", "O16 2.422 1.333 -2.699 -1.39 -0.40", "O17 0.086 -2.807 -2.681 -1.38 -0.38", "La18 -3.972 2.295 -4.207 +2.08 -0.55", "La19 -0.026 -0.036 -7.440 +2.06 -0.34", "La20 3.965 2.263 -4.217 +2.08 -0.45", "La21 0.042 -4.603 -4.224 +2.08 -0.41"]}, "references": {"Si_La(+1)": "One Si lies 0.91 Å from a 7-fold site of La, with 4 O at 1.65 to 1.68 Å."}, "primitive_cell_Å": ["3.9352 0.0000 0.0000", "-1.9676 3.4080 0.0000", "0.0000 0.0000 6.1270"], "supercell_matrix": [[2, 4, 0], [2, -2, 0], [-1, -2, -2]], "nearest_image_Å": 13.6}, "run_times": ["r²SCAN relaxation in VASP, with core levels and a triplet's single point, 2 runs (120 to 121 atoms): 2,745 to 4,165 s each on 16 vCPUs (AMD EPYC, Intel Xeon).", "r²SCAN relaxation of the perfect cell in VASP, with core levels (120 atoms): 1,021 s on 16 vCPUs (AMD EPYC).", "r²SCAN single point in VASP, and its Bader charges in critic2, 3 runs (120 to 121 atoms): 353 to 750 s each on 16 vCPUs (AMD EPYC, Intel Xeon).", "r²SCAN single points without a core hole and with each, in VASP, from a semilocal warm-up, 3 runs (120 to 121 atoms): 1,873 to 3,754 s each on 16 vCPUs (AMD EPYC).", "HSE06 single point without a core hole, in VASP, from a semilocal warm-up, 3 runs (120 to 121 atoms): 1,589 to 1,659 s each on 16 vCPUs (AMD EPYC, Intel Xeon).", "HSE06 single point with a core hole, in VASP, from a semilocal warm-up, 6 runs (120 to 121 atoms): 1,027 to 1,683 s each on 16 vCPUs (AMD EPYC, Intel Xeon).", "PBEsol single points without a core hole and with each, in VASP, from a semilocal warm-up, 3 runs (120 to 121 atoms): 431 to 1,007 s each on 16 vCPUs (AMD EPYC).", "PBEsol single point without a core hole, in VASP, from a semilocal warm-up (120 atoms): 292 s on 16 vCPUs (AMD EPYC)."]}